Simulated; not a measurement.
{"formula": "La4FeSb2S10", "space_group": "Pbcm", "property": "magnetic ordering temperature, exchange couplings and magnons", "method": {"name": "r²SCAN fit to collinear orders' energies, with a classical Monte Carlo", "program": "The DFT code and UppASD 6.0.2", "known_error": "On insulators in our tests, it came within a quarter of the measured ordering temperature for 8 of 17, and was mostly too high."}, "notes": ["The couplings are from the energies of collinear orders, with the relaxed crystal held. 11 runs were made, in cells of up to 136 atoms. The k-meshes have 8 to 16 points.", "The Curie–Weiss temperature is much rougher than an ordering temperature, and can have the wrong sign where couplings compete.", "A coupling's neighbours are the number of such pairs that an atom of its first site has, on average.", "With the same couplings, quantum spins S would have mean-field and Curie–Weiss temperatures (S + 1)/S times as large as these classical ones.", "For Cr, Mn, Fe and Ni, r²SCAN's couplings are about 1.2 to 2.2 times too strong (judging by Alaei et al., arXiv:2504.15764). Classical spins order too low, which partly hides that in the temperature.", "The values leave out spin–orbit coupling.", "The remaining notes are on the crystal's structure and ground state.", "r²SCAN can choose the wrong magnetic order, or give one to a crystal that really has none."], "caution": "Some of these results are doubtful; see the notes after them.", "values": {"neel_temperature_K": 23, "mean_field_temperature_K": 57, "curie_weiss_temperature_K": -8.6, "model_keeps_the_order": true, "magnon_bandwidth_meV": 10, "fastest_magnon_speed_km_per_s": 3.5, "mean_spins_with_what_they_induce_μB": {"Fe": 4.0}, "chief_couplings": [{"pair": "Fe–Fe", "distance_Å": 5.35, "neighbours": 2, "spins": "opposed", "J_meV": -4.47}, {"pair": "Fe–Fe", "distance_Å": 6.68, "neighbours": 2, "spins": "parallel", "J_meV": 3.09}, {"pair": "Fe–Fe", "distance_Å": 8.56, "neighbours": 4, "spins": "opposed", "J_meV": 0.13}]}, "structure": {"cell": {"a": 15.109, "b": 7.679, "c": 13.352}, "sites": [["La", "4c", 0.1245, 0.25, 0], ["La", "4c", 0.6256, 0.25, 0], ["La", "4d", 0.1907, 0.618, 0.25], ["La", "4d", 0.4376, 0.3773, 0.25], ["Fe", "4c", 0.3767, 0.25, 0], ["Sb", "4d", 0.0366, 0.9566, 0.25], ["Sb", "4d", 0.2841, 0.0455, 0.25], ["S", "4d", 0.1265, 0.2354, 0.25], ["S", "4d", 0.3739, 0.7598, 0.25], ["S", "8e", 0.0441, 0.5744, 0.1049], ["S", "8e", 0.2088, 0.588, 0.605], ["S", "8e", 0.2914, 0.0768, 0.6012], ["S", "8e", 0.4639, 0.0884, 0.1045]], "relaxed_in": "r²SCAN", "starting_structure": "a measured one from the Crystallography Open Database"}, "ground_state": {"method": "r²SCAN", "program": "dft", "energy_above_hull_meV_per_atom": 0, "magnetic_order": "antiferromagnetic"}, "notes_on_the_results": {"notes": ["They are fitted to E = −Σ J e·e over pairs of unit vectors, so a positive J favours parallel spins. There are 5 couplings, out to 12.0 Å, which take in those of longer bonds. Of the couplings, 2 are too small to tell from none, and taken as none. The fit misses the energies by 0.13 meV per spin, where those energies span 15 meV per spin.", "All of one atom's couplings add up to: Fe +14.6 meV. In such a sum each counts as positive where it favours this order. In the model, parallel spins lie 8.4 meV per spin above this order, with the structure held.", "In the model this order is stable against every small turn, so no spiral, canting or other order lies lower.", "In one direction its order has next to no stiffness, since its layers or chains are hardly coupled or since couplings cancel, and a lone layer or chain of such spins never quite orders. So the Monte Carlo's figure is only an estimate: the temperature at which the order spreads across the finite sample that was simulated, or across one of its layers. Whether and where the real crystal orders would depend on its anisotropy and on quantum fluctuations, which are left out.", "The magnons are from linear spin-wave theory without anisotropy. The long waves' speed in the slowest direction couldn't be settled.", "The remaining notes are on the crystal's structure and ground state.", "The ground state's band edges weren't searched for again with spin–orbit coupling, so its gap with that may be too wide.", "Without a U, the gap in r²SCAN of a compound with moments on an open d shell can be several times too narrow."]}, "run_times": {"this_property": ["r²SCAN single point, 11 runs (spin-polarised): from 64 s (68 atoms, 16 k-points) to 2.6 min (136 atoms, 8 k-points) on 16 vCPUs (AMD EPYC), summing to 19 min.", "UppASD, classical Heisenberg Monte Carlo temperature scan with the model's ground state and spin waves (4 spins and 16 couplings per cell, supercells of some thousands of spins): 31 s on 16 vCPUs (AMD EPYC).", "Together these used 5.1 vCPU-hours."]}}